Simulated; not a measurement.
{"material": "amorphous SiO₂/largely crystalline HfO₂ with an oxide layer of 50% Al and 50% Ta, at 10.9×10¹⁴ cations/cm²", "family": "thinner and thicker dipole layers between amorphous silica and largely crystalline hafnia", "design": {"dopant": "Ta", "codopant": "Al", "share": 50, "cations": 12}, "added_cations_1e14_per_cm2": {"Al": 5.44, "Ta": 5.44}, "method": "Learned potentials made this structure. NEP89 quenched the two films, and PET-MAD relaxed them, and then, with every mass set to 25 u, melted the middle of the stack at 5000 K, held it at 3200 K for 4.5 ps, cooled it to 1400 K in 9 ps and then to 100 K, and relaxed it. r²SCAN at 500 eV (PAW, Γ point, dipole correction) then relaxed it for up to 12 steps, towards 0.12 eV/Å. Atoms tagged 0 stayed where the potentials put them, and those tagged 2 moved as one body. The undoped stacks' and crystalline oxides' values were calculated beforehand in the DFT code, with the same PAW files. A threshold shift is the vacuum step of a blank, which is the same stack with a layer of HfO₂, less this stack's. The blank's layer has as many cations as this one. What HSE06 adds to the blank is taken from a blank with eight. No cell was tested for whether bonds still join the silica to the hafnia.", "check_against_measurements": "At this dose the method failed its check. With La, Al and Y, mean shifts from the blank were 0.37 V off, where predicting no shift gives 0.29, though the three came out in the measured order. From the stack with no layer, which wasn't the check's zero, they were 0.20 V off. The measured values were interpolated or scaled from other doses, and the other elements and quantities are unchecked at this one. Measured with Al alone, in other stacks: +40 mV for each 10¹⁴/cm² (Suarez-Segovia et al., IEEE Electron Device Letters), and +0.12 V for 0.56 nm of its oxide (Zheng et al., IEEE Transactions on Electron Devices, 2022). Measured with Ta alone, in other stacks: about +0.1 V from a cap of unknown dose (Sato et al., VLSI Symposium 2008).", "limits": "There is no silicon channel, gate metal or fixed charge, and the layer was put at the interface by hand. The potentials have no explicit long-range electrostatics. PET-MAD's energies favour large dipoles more than r²SCAN's do, so it probably exaggerates differences between layers. The slab's free faces can set its gap. The melt's height is fixed by an assumed volume for each oxide, which the added thickness mostly repeats.", "note": "This is one small glass. Its step scatters from glass to glass by 0.6 to 1.2 V, depending on the layer, so only the mean of many is a prediction. A state's shares are as the DFT code divides it among the atoms, and another division would give other shares.", "zero_of_the_shifts": "The blank only adds HfO₂ to HfO₂, which should shift nothing, yet its vacuum step lies 0.41 ± 0.05 V from that of the stack with no layer, for an unknown cause. So the zero of these shifts is unsure by about that much, and those from the blank were mostly more negative than the measured ones.", "threshold_shift_of_all_cells_V": {"mean": 0.024, "standard_error": 0.073, "cells": 128, "mean_from_the_stack_with_no_layer": 0.434}, "r2SCAN": {"vacuum_step_hafnia_less_silica_eV": -2.384, "slab_gap_eV": 4.067, "highest_filled_state_shares": {"O": 0.96, "Si": 0.01, "Hf": 0.0, "Ta": 0.01, "Al": 0.02}, "lowest_empty_state_shares": {"O": 0.4, "Si": 0.0, "Hf": 0.58, "Ta": 0.01, "Al": 0.0}, "threshold_shift_V": 0.608, "largest_force_left_eV_per_angstrom": 0.118, "dopants": {"Al": {"effective_coordination_number": 4.24, "oxygen_bond_angstrom": 1.788, "share_of_its_oxygens_on_Si": 0.24, "share_of_its_oxygens_on_Hf": 0.29}, "Ta": {"effective_coordination_number": 4.67, "oxygen_bond_angstrom": 1.916, "share_of_its_oxygens_on_Si": 0.12, "share_of_its_oxygens_on_Hf": 0.46}}, "Si_O_Si_bridges": 44, "oxygens_on_one_Si": 8, "O_O_bonds": 0}, "structure_from_the_learned_potentials": {"cell_angstrom": [10.5, 10.5, 30.0], "elements": "O Si O Si O O O O O O Si O Si O O O O Si O Si O O O Si O O Si O O O O Si Si Si O O Si O Si O O O O O O O Si Si Si O Si O Si Si O Si O O O O Si O Si Si O O O O O O Si O O Hf O O O O O O O Hf O O Hf O O Hf Hf Hf Hf O O O O O Hf O O O O O Hf O Hf Hf Hf O Hf O Hf Hf O O O Hf O Hf Hf O O O O Hf O O O O O O Hf O O Hf O O Hf O O Hf Hf O O O O O Ta O O O Ta O Al O O O O O Al O O Al O Ta O Al O Ta O Al O O Ta Ta O O Al O O O", "tags": "100011000101101101011011100110011111000111001110001001111000010000000100112112122211122211122211212112212121122112112112212212222112221121122211111111111111111111111111111111111111", "positions_angstrom": [[1.468, 3.825, 9.322], [8.499, 0.38, 6.226], [6.005, 5.307, 7.818], [9.253, 5.872, 6.761], [6.578, 1.987, 11.834], [6.892, 3.634, 9.733], [2.183, 1.842, 8.007], [8.112, 10.235, 7.669], [0.698, 2.908, 6.086], [6.206, 9.021, 9.193], [9.8, 2.844, 6.934], [9.438, 5.708, 10.558], [1.019, 2.267, 9.07], [5.594, 0.103, 7.2], [1.7, 3.77, 14.27], [8.973, 0.932, 11.273], [1.512, 9.627, 7.675], [6.791, 8.51, 10.634], [10.091, 1.973, 8.27], [9.413, 7.07, 9.634], [4.228, 4.167, 9.352], [7.318, 10.379, 5.214], [6.885, 0.974, 9.537], [2.788, 4.436, 10.058], [6.919, 9.828, 11.599], [7.854, 5.862, 5.929], [1.434, 7.113, 5.912], [0.704, 10.37, 12.406], [2.83, 8.399, 9.628], [1.994, 0.681, 5.646], [9.397, 4.352, 7.3], [0.872, 8.881, 13.0], [10.485, 1.169, 11.799], [0.105, 3.541, 13.991], [1.828, 7.985, 12.041], [5.961, 7.409, 11.435], [5.011, 2.874, 6.011], [5.503, 6.865, 5.711], [4.252, 7.87, 5.719], [8.304, 8.022, 10.279], [1.652, 8.92, 14.431], [0.9, 1.568, 10.509], [9.069, 6.907, 8.024], [4.816, 9.271, 5.003], [0.386, 7.675, 9.868], [2.445, 5.978, 10.37], [6.816, 3.511, 11.354], [2.5, 8.381, 8.067], [2.096, 2.129, 6.402], [8.59, 2.023, 6.204], [1.856, 7.465, 10.534], [5.71, 4.23, 5.43], [5.738, 3.947, 8.694], [9.09, 5.229, 12.06], [8.288, 3.846, 11.929], [7.371, 0.785, 11.085], [10.272, 4.906, 13.11], [1.685, 7.072, 7.531], [0.053, 6.23, 5.793], [9.991, 10.393, 5.92], [1.025, 9.971, 6.145], [5.789, 4.625, 11.825], [6.66, 10.376, 8.382], [6.28, 5.552, 6.217], [3.852, 8.416, 7.186], [5.303, 1.534, 5.129], [3.381, 3.003, 5.977], [5.571, 2.79, 7.556], [1.128, 8.597, 5.317], [10.465, 2.282, 12.978], [5.718, 0.02, 5.576], [2.946, 6.941, 5.226], [1.05, 0.13, 21.322], [8.05, 9.358, 19.337], [6.378, 9.288, 23.177], [7.419, 8.491, 14.633], [0.876, 5.3, 21.319], [6.375, 4.041, 23.179], [8.143, 1.734, 17.257], [8.128, 3.715, 24.99], [8.128, 8.966, 24.99], [4.626, 5.155, 23.472], [9.736, 5.596, 19.394], [0.93, 8.001, 20.416], [9.886, 1.394, 20.878], [9.876, 9.289, 23.174], [1.134, 1.272, 24.937], [8.126, 10.404, 23.464], [0.887, 4.247, 19.646], [2.859, 1.156, 20.829], [8.139, 4.228, 19.536], [9.88, 1.314, 22.983], [4.628, 1.272, 24.936], [2.874, 4.042, 23.179], [6.121, 0.332, 16.021], [4.346, 2.647, 20.755], [4.628, 10.402, 23.465], [5.981, 8.451, 19.933], [1.125, 3.712, 24.997], [9.744, 0.047, 19.336], [6.615, 0.454, 19.119], [6.377, 6.565, 22.987], [2.876, 7.818, 24.569], [6.551, 5.692, 19.317], [2.876, 2.566, 24.564], [4.686, 4.338, 19.752], [9.877, 2.568, 24.565], [0.853, 5.547, 17.47], [1.06, 9.532, 19.228], [1.122, 8.966, 24.991], [1.127, 5.153, 23.472], [10.031, 6.838, 20.973], [4.791, 0.259, 21.233], [2.879, 1.319, 22.977], [8.02, 0.178, 21.28], [2.863, 5.13, 17.044], [4.622, 3.713, 24.993], [6.518, 6.844, 20.975], [4.781, 9.801, 19.024], [9.88, 4.038, 23.178], [8.12, 1.276, 24.934], [8.067, 5.37, 21.32], [1.133, 6.525, 24.941], [1.126, 10.405, 23.464], [8.311, 7.939, 20.77], [2.881, 6.568, 22.985], [2.875, 9.293, 23.182], [9.876, 6.564, 22.987], [8.129, 6.524, 24.942], [7.235, 8.867, 17.563], [6.395, 1.578, 20.852], [6.375, 1.315, 22.978], [4.628, 8.962, 24.99], [6.378, 7.816, 24.569], [3.019, 9.718, 19.879], [9.831, 3.214, 18.605], [9.877, 7.821, 24.566], [2.756, 4.617, 19.163], [4.871, 5.546, 21.283], [6.375, 2.567, 24.562], [8.129, 5.154, 23.47], [4.627, 6.522, 24.946], [1.731, 9.275, 17.362], [6.371, 3.091, 19.186], [2.837, 3.724, 11.528], [3.672, 6.051, 13.276], [6.28, 1.705, 17.27], [1.026, 2.649, 20.828], [6.14, 3.263, 16.246], [9.803, 3.404, 15.387], [9.684, 6.446, 17.356], [8.097, 6.306, 12.833], [6.329, 5.794, 17.526], [4.569, 8.439, 14.779], [9.942, 8.224, 13.143], [9.461, 6.88, 15.595], [2.532, 3.163, 16.892], [1.886, 1.151, 18.962], [4.458, 6.576, 14.912], [4.433, 9.015, 17.273], [9.658, 8.059, 18.331], [9.698, 2.458, 16.891], [0.517, 1.327, 16.666], [2.876, 8.942, 15.848], [5.814, 6.938, 16.367], [6.251, 6.13, 12.557], [6.01, 5.673, 14.255], [3.24, 4.243, 13.274], [3.12, 0.368, 15.697], [5.499, 4.065, 14.867], [8.075, 5.32, 17.45], [4.745, 5.056, 17.825], [6.191, 8.864, 15.959], [2.318, 1.364, 17.091], [4.44, 1.208, 18.055], [2.954, 6.955, 16.085], [8.743, 7.49, 14.086], [3.973, 4.823, 15.392], [8.276, 2.697, 20.863], [4.644, 3.103, 13.698]]}, "structure_after_r2SCAN": {"cell_angstrom": [10.5, 10.5, 30.0], "elements": "O Si O Si O O O O O O Si O Si O O O O Si O Si O O O Si O O Si O O O O Si Si Si O O Si O Si O O O O O O O Si Si Si O Si O Si Si O Si O O O O Si O Si Si O O O O O O Si O O Hf O O O O O O O Hf O O Hf O O Hf Hf Hf Hf O O O O O Hf O O O O O Hf O Hf Hf Hf O Hf O Hf Hf O O O Hf O Hf Hf O O O O Hf O O O O O O Hf O O Hf O O Hf O O Hf Hf O O O O O Ta O O O Ta O Al O O O O O Al O O Al O Ta O Al O Ta O Al O O Ta Ta O O Al O O O", "tags": "100011000101101101011011100110011111000111001110001001111000010000000100112112122211122211122211212112212121122112112112212212222112221121122211111111111111111111111111111111111111", "positions_angstrom": [[1.472, 3.817, 9.343], [8.499, 0.38, 6.226], [6.005, 5.307, 7.818], [9.253, 5.872, 6.761], [6.592, 1.994, 11.828], [6.896, 3.649, 9.737], [2.183, 1.842, 8.007], [8.112, 10.235, 7.669], [0.698, 2.908, 6.086], [6.211, 9.027, 9.203], [9.8, 2.844, 6.934], [9.445, 5.703, 10.551], [1.02, 2.262, 9.068], [5.594, 0.103, 7.2], [1.746, 3.81, 14.296], [8.992, 0.948, 11.313], [1.512, 9.627, 7.675], [6.809, 8.521, 10.637], [10.091, 1.973, 8.27], [9.42, 7.07, 9.629], [4.233, 4.17, 9.365], [7.318, 10.379, 5.214], [6.911, 0.975, 9.537], [2.794, 4.434, 10.069], [6.952, 9.838, 11.596], [7.854, 5.862, 5.929], [1.434, 7.113, 5.912], [0.735, 10.378, 12.428], [2.836, 8.396, 9.625], [1.994, 0.681, 5.646], [9.397, 4.352, 7.3], [0.926, 8.89, 13.006], [10.514, 1.174, 11.808], [0.159, 3.558, 13.988], [1.866, 7.995, 12.041], [5.993, 7.423, 11.459], [5.011, 2.874, 6.011], [5.503, 6.865, 5.711], [4.252, 7.87, 5.719], [8.317, 8.023, 10.283], [1.728, 8.935, 14.434], [0.91, 1.557, 10.506], [9.069, 6.907, 8.024], [4.816, 9.271, 5.003], [0.39, 7.676, 9.884], [2.444, 5.975, 10.375], [6.83, 3.517, 11.355], [2.5, 8.381, 8.067], [2.096, 2.129, 6.402], [8.59, 2.023, 6.204], [1.866, 7.467, 10.533], [5.71, 4.23, 5.43], [5.738, 3.947, 8.694], [9.119, 5.227, 12.054], [8.3, 3.854, 11.942], [7.396, 0.794, 11.082], [10.311, 4.91, 13.095], [1.685, 7.072, 7.531], [0.053, 6.23, 5.793], [9.991, 10.393, 5.92], [1.025, 9.971, 6.145], [5.814, 4.636, 11.849], [6.66, 10.376, 8.382], [6.28, 5.552, 6.217], [3.852, 8.416, 7.186], [5.303, 1.534, 5.129], [3.381, 3.003, 5.977], [5.571, 2.79, 7.556], [1.128, 8.597, 5.317], [10.526, 2.29, 12.989], [5.718, 0.02, 5.576], [2.946, 6.941, 5.226], [1.109, 0.189, 21.332], [8.125, 9.39, 19.339], [6.438, 9.363, 23.182], [7.484, 8.497, 14.647], [0.931, 5.347, 21.325], [6.436, 4.116, 23.183], [8.209, 1.771, 17.284], [8.188, 3.79, 24.994], [8.188, 9.042, 24.995], [4.686, 5.23, 23.477], [9.796, 5.64, 19.401], [0.989, 8.057, 20.436], [9.956, 1.444, 20.878], [9.937, 9.364, 23.178], [1.194, 1.348, 24.942], [8.186, 10.479, 23.469], [0.957, 4.301, 19.645], [2.924, 1.206, 20.828], [8.201, 4.273, 19.542], [9.94, 1.39, 22.988], [4.688, 1.348, 24.941], [2.934, 4.117, 23.184], [6.204, 0.355, 16.043], [4.394, 2.698, 20.746], [4.688, 10.478, 23.47], [6.044, 8.498, 19.952], [1.185, 3.788, 25.002], [9.814, 0.081, 19.349], [6.687, 0.484, 19.123], [6.437, 6.64, 22.992], [2.936, 7.894, 24.573], [6.605, 5.733, 19.319], [2.936, 2.641, 24.569], [4.74, 4.392, 19.759], [9.937, 2.644, 24.57], [0.912, 5.576, 17.47], [1.131, 9.575, 19.235], [1.182, 9.041, 24.996], [1.187, 5.229, 23.476], [10.097, 6.885, 20.977], [4.861, 0.316, 21.245], [2.939, 1.394, 22.981], [8.088, 0.231, 21.292], [2.93, 5.162, 17.052], [4.683, 3.788, 24.997], [6.579, 6.887, 20.974], [4.842, 9.836, 19.032], [9.94, 4.113, 23.183], [8.18, 1.351, 24.939], [8.128, 5.42, 21.328], [1.193, 6.601, 24.945], [1.186, 10.48, 23.468], [8.376, 7.974, 20.763], [2.942, 6.644, 22.989], [2.935, 9.368, 23.187], [9.936, 6.64, 22.992], [8.189, 6.6, 24.947], [7.317, 8.87, 17.575], [6.462, 1.62, 20.848], [6.435, 1.391, 22.983], [4.688, 9.038, 24.995], [6.438, 7.892, 24.574], [3.087, 9.763, 19.9], [9.9, 3.258, 18.599], [9.937, 7.896, 24.571], [2.819, 4.728, 19.189], [4.938, 5.588, 21.297], [6.435, 2.643, 24.567], [8.189, 5.23, 23.474], [4.687, 6.597, 24.951], [1.833, 9.325, 17.378], [6.432, 3.129, 19.202], [2.861, 3.737, 11.548], [3.692, 6.082, 13.316], [6.348, 1.736, 17.283], [1.094, 2.702, 20.818], [6.204, 3.284, 16.25], [9.855, 3.427, 15.386], [9.742, 6.466, 17.36], [8.142, 6.313, 12.842], [6.392, 5.813, 17.527], [4.641, 8.467, 14.792], [10.007, 8.221, 13.18], [9.509, 6.881, 15.599], [2.583, 3.187, 16.978], [1.925, 1.176, 18.972], [4.518, 6.599, 14.928], [4.524, 9.049, 17.281], [9.742, 8.084, 18.328], [9.761, 2.494, 16.897], [0.57, 1.347, 16.66], [2.959, 8.976, 15.842], [5.869, 6.958, 16.376], [6.301, 6.142, 12.561], [6.061, 5.686, 14.261], [3.288, 4.271, 13.284], [3.2, 0.402, 15.709], [5.554, 4.077, 14.868], [8.133, 5.334, 17.466], [4.818, 5.058, 17.82], [6.267, 8.884, 15.978], [2.363, 1.38, 17.098], [4.505, 1.236, 18.083], [3.036, 6.997, 16.126], [8.794, 7.487, 14.09], [4.038, 4.836, 15.412], [8.345, 2.744, 20.859], [4.674, 3.112, 13.726]]}, "run_times": ["melt and quench of 2 cells with the learned potential PET-MAD, 64 runs (180 atoms): 3,320 to 6,117 s each on 4 vCPUs (AMD EPYC, Intel Xeon).", "r²SCAN relaxation, 128 runs (180 atoms): 128 to 906 s each on 16 vCPUs (AMD EPYC, Intel Xeon).", "HSE06 single point, 4 runs (180 atoms): 454 to 671 s each on 16 vCPUs (AMD EPYC)."]}